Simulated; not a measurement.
{"formula": "LiCa2InGe2", "space_group": "Pnma", "property": "band gap under pressure", "method": {"name": "r²SCAN, from cells of slightly less and more volume with the shape and atoms relaxed, at 0 K", "program": "dft", "known_error": "In our tests of r²SCAN on nine mostly stiff crystals without moments, the gap's dE/d ln V was on average 1.0 eV from the measured one and its dE/dP 7 meV per GPa, though a soft crystal's error per GPa can be many times that."}, "caution": "Some of these results are doubtful; see the notes after them.", "values": {"gap_slope_with_pressure_meV_per_GPa": -10.1, "gap_slope_with_log_volume_eV": 0.49, "least_direct_gap_slope_with_log_volume_eV": 0.49, "hydrostatic_bulk_modulus_GPa": 48.2}, "structure": {"cell": {"a": 7.234, "b": 4.423, "c": 16.834}, "sites": [["Li", "4c", 0.0132, 0.25, 0.0671], ["Ca", "4c", 0.0094, 0.25, 0.7797], ["Ca", "4c", 0.1571, 0.25, 0.5625], ["In", "4c", 0.1587, 0.25, 0.3464], ["Ge", "4c", 0.2289, 0.25, 0.9363], ["Ge", "4c", 0.2765, 0.25, 0.1861]], "relaxed_in": "r²SCAN", "starting_structure": "a measured one from the Crystallography Open Database"}, "ground_state": {"method": "r²SCAN", "program": "dft", "energy_above_hull_meV_per_atom": 0, "band_gap_eV": 0.2, "magnetic_order": "none"}, "notes_on_the_results": {"notes": ["With 1% less and more volume (steps of 0.01 in ln V), and the shape and atoms relaxed, the pressure changes by +0.49 and −0.47 GPa, which is a bulk modulus of 48.2 GPa. Each 1% of volume changes a by 0.40%, b by 0.28% and c by 0.32%.", "The r²SCAN gap changes by −5 meV when squeezed and by +5 meV when stretched, so dE/d ln V is 0.49 eV and dE/dP is −10.1 meV per GPa.", "The gap stays direct, so the least direct gap has nearly the same slope.", "A slope of under 1 eV in the volume is within the method's error, so even its sign is unsure.", "The remaining notes are on the crystal's structure and ground state.", "In r²SCAN, a gap as narrow as this crystal's is often half the real one, or less."]}, "run_times": {"this_property": ["r²SCAN relaxation in a fixed cell, 6 runs (24 atoms, 80 k-points): from 13 s (1 step) to 32 s (4 steps) on 16 vCPUs (AMD EPYC), summing to 2.3 min.", "r²SCAN single point with band energies, 3 runs (24 atoms, 48 k-points): from 23 s (bands at 76 k-points) to 33 s (bands at 69 k-points) on 16 vCPUs (AMD EPYC), summing to 86 s.", "Together these used 60 vCPU-minutes."]}}